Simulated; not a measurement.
{"formula": "Mg3Ni2Ga", "space_group": "Fd-3m", "property": "electron–phonon coupling and superconductivity", "method": {"name": "Harmonic phonons and their coupling to the electrons by linear response in r²SCAN, without spin–orbit coupling, and then the isotropic Eliashberg equations, with an assumed μ* of 0.13, the conventional value (arXiv:cond-mat/9604124), which we take at the phonons' root mean square energy", "program": "dft", "known_error": "In our tests on 39 superconductors it gave 0.3 to 5.5 times the measured transition temperature, and typically 1.3 times, on 20 its λ was typically 1.5 times the value inferred from experiment, and a few metals that hardly superconduct, or don't, got transitions of up to 12 K."}, "notes": ["The mesh of phonons stands for a supercell 11 Å wide. The electrons' smearing of 0.4 eV, with which the phonons were calculated, can hide a weak charge-density wave. For the sums over the Fermi surface, the phonons and their coupling were interpolated onto a much denser mesh.", "A transition temperature of zero means that none was found down to 0.1 K."], "caution": "Some of these results are doubtful; see the notes after them.", "structure": {"origin_choice": 2, "cell": {"a": 11.414}, "sites": [["Mg", "48f", 0.4293, 0.125, 0.125], ["Ni", "32e", 0.2057, 0.2057, 0.2057], ["Ga", "16c", 0, 0, 0]], "relaxed_in": "r²SCAN", "starting_structure": "a measured one from the Crystallography Open Database"}, "values": {"electron_phonon_coupling_lambda": 0.19, "lambda_by_the_element_that_moves": {"Mg": 0.07, "Ni": 0.08, "Ga": 0.04}, "three_lowest_branches_share_of_lambda_percent": 7, "most_strongly_coupled_share_of_the_zone_that_gives_half_of_lambda_percent": 47, "superconducting_temperature_K": 0.0, "superconducting_temperature_at_other_mu_star_K": {"0.10": 0, "0.16": 0}, "superconducting_temperature_anisotropic_K": 0.0, "sommerfeld_coefficient_with_phonon_enhancement_mJ_per_K2_per_mol_of_formula_units": 6.5, "states_of_both_spins_at_fermi_level_per_eV_per_atom": 0.39, "plasma_energy_eV": 4.3, "root_mean_square_fermi_speed_1e6_m_per_s": 0.53, "coupling_weighted_logarithmic_mean_phonon_energy_meV": 20, "coupling_weighted_root_mean_square_phonon_energy_meV": 23, "lambda_times_mean_square_phonon_energy_meV2": 98, "phonon_energy_below_which_half_of_lambda_lies_meV": 20, "highest_phonon_energy_meV": 39}, "ground_state": {"method": "r²SCAN", "program": "dft", "energy_above_hull_meV_per_atom": 0, "magnetic_order": "none"}, "notes_on_the_results": {"notes": ["The density of states is averaged over much less than 0.1 eV, and a mean over that range differs from it.", "With an eighth of the points on the mesh for the Fermi surface, λ comes out 1% higher. The full mesh's density of states is within 3% of the converged one. The phonons' own mesh wasn't refined. At q = (0.5, 0.5, 0.5) in the reciprocal axes of the cell that is given, where a distortion would double the primitive cell, the phonons are merely interpolated, so an instability there could be missed."]}, "run_times": {"this_property": ["r²SCAN single point, 2 runs (24 atoms): 10 s (3×3×3 k-mesh) and 22 s (6×6×6 k-mesh) on 4 vCPUs (AMD EPYC).", "r²SCAN relaxation (24 atoms, 5×5×5 k-mesh, 2 steps): 10 s on 16 vCPUs (AMD EPYC).", "r²SCAN DFPT electron–phonon coupling with its ground state, Boltzmann resistivity and Eliashberg equations (24 atoms, 108 k-points, 4-point q-mesh, 2,048-point fine k- and q-mesh): 84 min on 60 vCPUs (Intel Xeon).", "Together these used 84 vCPU-hours."]}}